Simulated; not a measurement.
{"property": "core-level binding energies and their shifts (XPS)", "surface": "Ru(0001), with a quarter layer of O in hcp hollows (2×2)", "species": "tBuCOOH (pivalic acid), adsorbed whole. 1 of its O is bonded to 1 Ru of the surface. It donates 1 hydrogen bond.", "structure_from": "r²SCAN+rVV10 in our DFT code relaxed it, after a search with a learned potential. It's the lowest structure found in which the adsorbate stays whole, and its reactions, which may lead lower, weren't searched for. In that functional it lies at -1.58 eV from the clean slab and the free adsorbate.", "series": ["Core levels after adsorption of the carboxylic acids, RCOOH, on Ru(0001), with a quarter layer of O in hcp hollows (2×2), changing the group R", "Core levels after adsorption of tBuCOOH on the metals, nitrides and oxides that meet in selective deposition, changing the surface", "Core levels after adsorption of tBuCOOH on Ru(0001), changing how the surface is ended"], "slab": "The slab was cut from the bulk crystal, with 4 atomic layers. The lowest 2 are held at the bulk's places. Here its cell has 64 Ru, 6 O, 5 C and 10 H in all, on 1.01 nm², which makes 0.99 of the added species per nm².", "definition": "A binding energy is the energy that takes one electron out of that atom's core shell, with the other electrons relaxed and the nuclei held, as in the main line of an X-ray photoelectron spectrum (XPS). It counts from the Fermi level. For a shift from a gas, the clean face's work function is added. A shift is this line less the other, so that a positive one is a higher binding energy. Its initial-state part is the change in the depth of the shell's Kohn–Sham level without a hole, and its final-state part is the rest, which is negative where the hole is better screened. Satellites, multiplets and vibrations are left out.", "method": "Plane-wave PAW DFT in VASP 6.6.1, in r²SCAN, RPBE and PBEsol, all on that one structure, with a cutoff of 450 eV, real-space projectors, Gaussian smearing of 0.15 eV, a shifted 3×3 mesh, and the Coulomb kernel cut off across the vacuum. The PAW files are Ru, O, C and H. Each energy is the difference of two self-consistent total energies, with and without the hole (ΔSCF). The hole is spherical and has no spin, and the rest of the core is frozen. The runs have no spin. The electron goes to the Fermi level. Our own classical correction, for a charge and its mirror image with the calculated dipole, takes out the repulsion of the hole's periodic images. Charges are Bader's, from critic2, and count the hole's own. They're only a rough guide to a shift, since a hole makes its atom's basin swell, and the border between two atoms of one element moves easily. So a species' gain of Bader electrons overstates what the hole draws from the slab, most of all where its atom is bonded to the surface. A bond here is a distance within about 0.4 Å of the sum of two covalent radii.", "scale": "The calculation gives only differences, so each functional is made to match one measured line of each element, which no shift depends on: O 1s at 539.9 eV in H2O gas (as given by Ozaki et al., 2016); C 1s at 290.84 eV in CH4 gas (as given by Wang and Chong, 2025); Ru 3d5/2 at 280 eV from the Fermi level in ruthenium (as given by the X-Ray Data Booklet).", "known_errors": "Our lab check was on faces of metals, clean and with atoms or small molecules. r²SCAN missed 19 measured shifts of the substrate's own top atoms by 0.07 eV on average, or 20% of their mean size (RPBE by 0.06 eV and PBEsol by 0.06 eV), and by 0.1 at most, and had the right sign in 15 of the 15 of 0.2 eV or more. It missed 34 binding energies by 0.20 eV on average, or 0.05% (RPBE by 0.26 eV and PBEsol by 0.27 eV), and by 0.7 at most. In a change of those from one species or surface to another it missed by 0.29 eV, or 23% of the changes' mean size. That met our own marks. It had no case like this one, with such a species on this sort of substrate, so these values' errors may be larger. On the molecules by which we chose the PAW files, r²SCAN's shifts differed on average from those of all-electron PySCF, whose whole core relaxes, by 0.03 eV for O (2%; 8 molecules; 0.05 eV in the final-state part alone), 0.05 eV for C (1%; 10 molecules; 0.03 eV in the final-state part alone) and 0.34 eV for Ru (5%; 3 molecules; 0.07 eV in the final-state part alone). In tests on Al, Cu or Ru, a line moved by 0.02 eV on average and 0.07 at most with the holes twice as far apart, at the same coverage (6 holes, in PBEsol); by 0.01 eV on average and 0.02 at most with a finer k-mesh (6 holes, in PBEsol); by 0.04 eV on average and 0.14 at most with a cutoff of 600 eV and exact projectors (6 holes, in r²SCAN). At the top of a tall species the holes' distance moved one by 0.11 eV. No thicker slab of a metal was tested. No shift of a surface species from a free molecule was checked against measurements, and such a one also has the error of the face's vacuum level. The lines are for this coverage, and include the field of the species in the other cells. In three PBEsol tests outside metals, a quarter of the coverage moved a line by 0.14 to 0.37 eV, or 14 to 27% of the species' change to the vacuum level. A line also depends on its structure: bonds 0.02 Å shorter moved one molecule's Hf 4f by 0.22 eV.", "substrate": {"about": "Its own lines are of a hole in a supercell of 96 atoms of the bulk crystal, at the slab's calculated lattice. The scales' crystals have lattices of their own, so even a pure metal's line can differ a little from the one that sets its scale.", "binding_energy_eV": {"Ru 3d5/2": {"r²SCAN": 279.99, "RPBE": 280.0, "PBEsol": 279.99}}, "clean_face's_work_function_eV": {"r²SCAN": 5.21, "RPBE": 5.02, "PBEsol": 5.3}, "work_function_with_the_species_in_r²SCAN_eV": 4.33}, "lines": [{"line": "O 1s", "atom": "O1", "which_is": "O in tBuCOOH, bonded to C, and to Ru of the surface", "atoms_like_it_with_itself": 1, "bond_lengths_ang": {"C": [1.24], "surface Ru": [2.11]}, "height_over_the_clean_face's_outermost_heavy_atom_ang": 0.9, "binding_energy_eV": {"r²SCAN": 532.06, "RPBE": 531.97, "PBEsol": 532.08}, "shifts": [{"from": "free tBuCOOH's O bonded to C", "eV": {"r²SCAN": -0.57, "RPBE": -0.74, "PBEsol": -0.53}, "initial-state_part_in_r²SCAN_eV": 2.07, "final-state_part_in_r²SCAN_eV": -2.64}], "in_r²SCAN": {"bader_charge_without_and_with_the_hole_e": [-1.21, -0.74], "species'_gain_of_bader_electrons_with_the_hole": 0.49, "correction_for_the_hole's_images_already_included_eV": -0.04}}, {"line": "C 1s", "atom": "C2", "which_is": "C in tBuCOOH, bonded to 2 O and C", "atoms_like_it_with_itself": 1, "bond_lengths_ang": {"O": [1.24, 1.31], "C": [1.51]}, "height_over_the_clean_face's_outermost_heavy_atom_ang": 2.0, "binding_energy_eV": {"r²SCAN": 287.45, "RPBE": 287.24, "PBEsol": 287.35}, "shifts": [{"from": "free tBuCOOH's C bonded to 2 O and C", "eV": {"r²SCAN": -1.93, "RPBE": -2.04, "PBEsol": -1.85}, "initial-state_part_in_r²SCAN_eV": 1.59, "final-state_part_in_r²SCAN_eV": -3.52}], "in_r²SCAN": {"bader_charge_without_and_with_the_hole_e": [1.56, 0.38], "species'_gain_of_bader_electrons_with_the_hole": 0.85, "correction_for_the_hole's_images_already_included_eV": -0.01}}, {"line": "O 1s", "atom": "O3", "which_is": "O in tBuCOOH, bonded to H and C", "atoms_like_it_with_itself": 1, "bond_lengths_ang": {"H": [1.0], "C": [1.31]}, "hydrogen_bonds": ["donated to O, 1.62 Å from the H"], "height_over_the_clean_face's_outermost_heavy_atom_ang": 2.2, "binding_energy_eV": {"r²SCAN": 533.24, "RPBE": 533.16, "PBEsol": 533.15}, "shifts": [{"from": "free tBuCOOH's O bonded to H and C", "eV": {"r²SCAN": -1.37, "RPBE": -1.5, "PBEsol": -1.37}, "initial-state_part_in_r²SCAN_eV": 1.06, "final-state_part_in_r²SCAN_eV": -2.43}], "in_r²SCAN": {"bader_charge_without_and_with_the_hole_e": [-1.26, -0.77], "species'_gain_of_bader_electrons_with_the_hole": 0.47, "correction_for_the_hole's_images_already_included_eV": -0.07}}, {"line": "C 1s", "atom": "C4", "which_is": "C in tBuCOOH, bonded to 3 H and C", "atoms_like_it_with_itself": 3, "bond_lengths_ang": {"H": [1.09, 1.09, 1.09], "C": [1.53]}, "height_over_the_clean_face's_outermost_heavy_atom_ang": 4.4, "doubt": "With a hole in every cell the work function is under 2 eV, so the species probably draws too many electrons. In one such test, putting the holes twice as far apart cut those by 30%, and the line by 0.11 eV. The hole draws much of an electron from the slab, although it lies over 4 Å above the surface. That state may be weak in a spectrum, whose main line would then lie higher.", "binding_energy_eV": {"r²SCAN": 285.49, "RPBE": 285.5, "PBEsol": 285.38}, "shifts": [{"from": "free tBuCOOH's C bonded to 3 H and C (the mean of 3 such atoms, at 290.60 eV in r²SCAN, which lie from 290.44 to 290.69)", "eV": {"r²SCAN": 0.09, "RPBE": -0.03, "PBEsol": 0.06}, "initial-state_part_in_r²SCAN_eV": 0.89, "final-state_part_in_r²SCAN_eV": -0.8}], "in_r²SCAN": {"bader_charge_without_and_with_the_hole_e": [-0.01, -1.13], "species'_gain_of_bader_electrons_with_the_hole": 0.46, "range_of_the_like_atoms'_initial-state_shifts_from_this_one_eV": [-0.2, 0.03], "correction_for_the_hole's_images_already_included_eV": -0.31}}, {"line": "C 1s", "atom": "C5", "which_is": "C in tBuCOOH, bonded to 4 C", "atoms_like_it_with_itself": 1, "bond_lengths_ang": {"C": [1.51, 1.53, 1.53, 1.54]}, "height_over_the_clean_face's_outermost_heavy_atom_ang": 3.2, "doubt": "With a hole in every cell the work function is under 2 eV, so the species probably draws too many electrons. In one such test, putting the holes twice as far apart cut those by 30%, and the line by 0.11 eV.", "binding_energy_eV": {"r²SCAN": 285.61, "RPBE": 285.66, "PBEsol": 285.63}, "shifts": [{"from": "free tBuCOOH's C bonded to 4 C", "eV": {"r²SCAN": -0.48, "RPBE": -0.54, "PBEsol": -0.48}, "initial-state_part_in_r²SCAN_eV": 0.96, "final-state_part_in_r²SCAN_eV": -1.44}], "in_r²SCAN": {"bader_charge_without_and_with_the_hole_e": [0.11, -1.0], "species'_gain_of_bader_electrons_with_the_hole": 0.36, "correction_for_the_hole's_images_already_included_eV": -0.35}}, {"line": "Ru 3d5/2", "atom": "Ru6", "which_is": "surface Ru bonded to 9 Ru, and to O of the species", "atoms_like_it_with_itself": 1, "bond_lengths_ang": {"Ru": "2.57 to 2.72", "species O": [2.11]}, "height_over_the_clean_face's_outermost_heavy_atom_ang": -1.2, "binding_energy_eV": {"r²SCAN": 279.76, "RPBE": 279.78, "PBEsol": 279.81}, "shifts": [{"from": "the substrate's own line", "eV": {"r²SCAN": -0.24, "RPBE": -0.22, "PBEsol": -0.19}, "initial-state_part_in_r²SCAN_eV": -0.19, "final-state_part_in_r²SCAN_eV": -0.05}], "in_r²SCAN": {"bader_charge_without_and_with_the_hole_e": [0.19, -0.12], "correction_for_the_hole's_images_already_included_eV": 0.0}}], "agreement_of_the_functionals": {"shifts_whose_sign_they_agree_on": 5, "shifts_whose_sign_they_disagree_on": 0, "other_shifts_within_0.1_eV_of_zero_in_one_or_more": 1, "their_mean_span": "0.13 eV, or 16% of the shifts' mean size"}, "clean_face's_top_atoms'_binding_energies_in_r²SCAN_eV": ["O bonded to 3 Ru, 0.0 Å deep: 530.12", "Ru bonded to O and 9 Ru, 1.1 Å deep: 280.10", "Ru bonded to 9 Ru, 1.2 Å deep: 279.49", "Ru bonded to 12 Ru, 3.2 Å deep: 280.20"], "structure": {"about": "In Å, with z along the outward normal. The atoms with lines are numbered, and the rest of the species and the slab's nearest atoms follow.", "cell_ang": [[10.788, 0.0, 0.0], [-5.394, 9.343, 0.0], [0.0, 0.0, 23.0]], "atoms": ["O1 0.00 0.00 0.00", "C2 0.56 -0.09 1.10", "O3 1.70 -0.70 1.30", "C4 0.07 -0.34 3.54", "C5 -0.05 0.57 2.31", "Ru6 0.17 -0.11 -2.10", "C -1.51 0.92 2.04", "C 0.77 1.86 2.53", "H -2.09 0.03 1.80", "H -1.59 1.62 1.20", "H -1.94 1.39 2.92", "H -0.35 0.16 4.40", "H -0.47 -1.28 3.38", "H 1.11 -0.59 3.75", "H 0.71 2.51 1.65", "H 0.36 2.40 3.38", "H 1.82 1.63 2.74", "H 2.10 -1.08 0.46", "O 2.84 -1.65 -0.86", "Ru 1.53 0.68 -4.14", "Ru 0.16 -1.69 -4.13", "Ru -1.21 0.68 -4.14", "O 0.17 3.00 -0.91", "Ru 2.87 -0.02 -2.06", "Ru 1.44 -2.50 -2.06", "Ru 1.60 2.19 -2.05", "Ru -1.11 -2.50 -2.05", "Ru -2.55 -0.02 -2.05", "Ru -1.27 2.20 -2.05", "O -2.53 -1.67 -0.92"]}, "run_times": ["the ground state of a slab in VASP, in PBEsol and then RPBE and then r²SCAN (85 atoms): 1,464 s on 16 vCPUs (AMD EPYC).", "a core hole of a slab in VASP, in PBEsol and then RPBE and then r²SCAN, 6 runs (85 atoms): 1,647 to 2,299 s each on 16 vCPUs (AMD EPYC, Intel Xeon)."]}